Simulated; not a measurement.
{"formula": "Sc2CuAu", "space_group": "P4/mmm", "property": "Mössbauer parameters", "of": {"nucleus": "197Au"}, "method": {"name": "r²SCAN", "program": "dft", "known_error": "Those of linear gold(I) were 11 to 38% too small, and those of square-planar gold(III) up to 1.9 mm/s off, most of all where the measured one is near zero."}, "notes": ["Spin–orbit coupling is left out, which can move the gradients at and beside Au. In our tests it moved some heavy elements' by next to nothing, and Bi's in Bi₂Se₃ by over half.", "The line was fitted to shifts from −1.47 to +2.45 mm/s, so one outside that range may be further off."], "caution": "The crystal's structure or ground state is in some doubt; see the notes after the results.", "values": {"sites": {"Au": {"isomer_shift_mm_per_s": null, "quadrupole_splitting_mm_per_s": 0.91, "Vzz_1e21_V_per_m2": 8.56, "asymmetry": 0, "Vzz_axis": "along c"}}}, "structure": {"cell": {"a": 4.678, "c": 3.34}, "sites": [["Sc", "2e", 0, 0.5, 0.5], ["Cu", "1a", 0, 0, 0], ["Au", "1c", 0.5, 0.5, 0]], "relaxed_in": "r²SCAN", "starting_structure": "a calculated one from the Open Quantum Materials Database"}, "ground_state": {"method": "r²SCAN", "program": "dft", "energy_above_hull_meV_per_atom": 13, "magnetic_order": "none"}, "notes_on_the_results": {"notes": ["The parameters are for atoms at rest. Velocities are for the γ ray of 77.3 keV. The splitting has the sign of eQVzz, for the ground level's tabulated quadrupole moment Q of +547 mb (Stone, IAEA, INDC(NDS)-0833, 2021).", "At Au the isomer shift comes out as +6.28 mm/s.", "By Löwdin's projections in the DFT code, Au's d orbitals hold 9.56 electrons, and dxy + dx²−y² − (dxz + dyz)/2 − dz² is −0.01, with z along the axis of Vzz. These counts move charge from anions to cations, so they compare only between sites with like neighbours, and to about 0.03 electron. A positive imbalance makes Vzz more positive, but uneven p orbitals, which aren't counted, often outweigh it.", "The isomer shift is against a source in Pt, from the density at the nucleus by a straight line that is fitted to the measured shifts of 12 sites. It misses those by nearly a fifth of their range, so the shift isn't given as a value.", "The remaining notes are on the crystal's structure and ground state.", "Another structure of this formula, one from the Materials Project in space group Fm-3m, lies 5 meV per atom below the crystal."]}, "run_times": {"this_property": ["r²SCAN single point with electric field gradients (4 atoms, 13,294 k-points): 1.8 min on 4 vCPUs (Intel Xeon).", "r²SCAN single point with electric field gradients on a coarser k-mesh as a check (4 atoms, 5,400 k-points): 38 s on 4 vCPUs (Intel Xeon).", "r²SCAN single point (4 atoms, 2,744 k-points): 25 s on 4 vCPUs (AMD EPYC).", "Together these used 11 vCPU-minutes."]}}